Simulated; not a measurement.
{"formula": "Ni3Zn", "space_group": "C2/m", "property": "plasma frequency and Fermi velocity", "method": {"name": "r²SCAN", "program": "The DFT code and BoltzTraP2 26.3.1", "known_error": "In our tests on 28 metals, its plasma frequencies missed the measured ones by 13% in the median and were mostly too high, most of all in the magnets Fe and FeSn, at 1.7 and 2.6 times the measured."}, "notes": ["BoltzTraP2 interpolated the bands from 1352 irreducible k-points. The sums over the Fermi surface are at 300 K, without spin–orbit coupling. The plasma frequency is Drude's, unscreened. All electrons are taken to have one mean free path λ, which isn't calculated. Correlations that make electrons heavier are left out.", "These are the figures of the magnetic order that is given, and can change much with that order.", "The remaining notes are on the crystal's structure and ground state.", "r²SCAN can give a metal moments that are too large, or that the real one lacks, and can choose the wrong order."], "structure": {"cell": {"a": 8.268, "b": 2.521, "c": 4.298, "beta": 100.46}, "sites": [["Ni", "2a", 0, 0, 0], ["Ni", "4i", 0.2512, 0, 0.7573], ["Zn", "2d", 0, 0.5, 0.5]], "relaxed_in": "r²SCAN", "starting_structure": "a calculated one from the Alexandria database"}, "values": {"plasma_frequency_eV": 5.68, "rms_fermi_velocity_1e5_m_per_s": 3.93, "resistivity_times_mean_free_path_1e-16_ohm_m2": 7.36, "lowest_plasma_frequency_eV": 5.45, "highest_plasma_frequency_eV": 6.05, "resistivity_times_mean_free_path_along_best_axis_1e-16_ohm_m2": 5.7, "resistivity_times_mean_free_path_along_worst_axis_1e-16_ohm_m2": 9.07, "spin_polarisation_of_current_percent": 44}, "ground_state": {"method": "r²SCAN", "program": "dft", "energy_above_hull_meV_per_atom": 37, "magnetic_order": "ferromagnetic"}, "notes_on_the_results": {"notes": ["The plasma frequency is 6.05 eV along b, 5.52 at 12° from c and 5.45 at 12° from the normal to the bc plane, with a root mean square of 5.68.", "The resistivity times λ is 5.70 × 10⁻¹⁶ Ω m² along b, 8.20 at 2° from c and 9.07 at 2° from the normal to the bc plane, with a harmonic mean of 7.36.", "The mean plasma frequency is 4.82 eV for the majority spin and 3.00 eV for the minority spin, which add in squares. In these sums the two spins have 0.20 and 0.68 states per eV and atom, with root-mean-square velocities of 6.97 and 2.37 × 10⁵ m/s. With one relaxation time, the current's spin polarisation is 44%, in favour of the majority spin.", "The remaining notes are on the crystal's structure and ground state.", "Another structure of this formula, one from the Materials Project in space group I4/mmm, lies 17 meV per atom below the crystal."]}, "run_times": {"this_property": ["r²SCAN single point with band energies, 4 runs (4 atoms, 5,120 k-points, spin-polarised): from 21 s (bands at 676 k-points) to 46 s (bands at 320 k-points) on 16 vCPUs, summing to 2.4 min.", "BoltzTraP2, band interpolation and Boltzmann transport, 2 runs (4 atoms, 11 bands): 21 s (482 irreducible k-points) and 24 s (1,352 irreducible k-points) on 4 vCPUs (Intel Xeon).", "Together these used 41 vCPU-minutes."]}}